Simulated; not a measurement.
{"material": "amorphous Sc₅₀Ta₅₀ oxide", "nominal_atomic_percent": {"O": 66.67, "Sc": 16.67, "Ta": 16.67}, "how_its_cells_were_made": "The learned potential PET-MAD-S 1.6 cooled 6 melts of about 102 atoms (starting temperature 4100 to 4400 K) at 91 to 96 K/ps, with its pressure corrected to DFT's, to 45% of their starting temperature, and then to 300 K in a few ps. VASP, in r²SCAN+rVV10 without spin, then relaxed each glass's atoms and volume at 0 K. Springs kept the hot anions from pairing. So fast a quench leaves more disorder than a real glass has, and the composition may really crystallise or unmix.", "cell": "Number 4 of 6. One cell's values scatter about the glass's.", "atoms_in_the_cell": {"O": 68, "Sc": 17, "Ta": 17}, "structure": {"method": "A learned potential's quench, last relaxed in r²SCAN+rVV10 by our DFT code.", "cubic_cell_side_angstrom": 10.744, "positions_angstrom": {"O": [[5.72, 7.12, 8.98], [5.91, 4.52, 8.21], [8.5, 1.57, 7.99], [7.9, 3.84, 1.54], [4.32, 7.07, 0.92], [4.38, 0.9, 0.52], [3.27, 1.36, 8.03], [8.34, 3.91, 9.38], [0.58, 1.23, 7.03], [7.28, 1.76, 0.37], [6.36, 5.66, 0.35], [1.86, 2.24, 0.22], [9.22, 7.36, 2.51], [0.27, 1.42, 4.03], [8.36, 5.44, 6.26], [6.72, 7.48, 6.73], [2.3, 0.02, 9.81], [10.42, 0.38, 9.48], [3.06, 2.35, 2.54], [0.08, 8.85, 0.63], [3.38, 6.3, 8.48], [6.99, 8.49, 4.17], [9.05, 4.89, 3.72], [0.58, 9.09, 7.99], [1.48, 6.78, 1.69], [10.14, 2.01, 1.26], [1.46, 4.52, 5.42], [1.58, 6.93, 6.61], [10.32, 9.94, 5.45], [9.93, 5.04, 0.76], [4.27, 7.58, 6.28], [6.26, 3.36, 3.71], [5.42, 3.34, 1.36], [2.48, 10.49, 2.0], [8.55, 9.12, 7.88], [3.13, 4.74, 1.08], [2.26, 8.19, 9.81], [7.32, 3.17, 6.01], [10.0, 3.25, 5.68], [6.69, 5.87, 3.09], [2.66, 1.77, 5.09], [5.28, 1.23, 3.05], [7.53, 7.89, 0.71], [5.56, 9.25, 1.72], [5.52, 9.56, 9.97], [3.73, 4.77, 6.74], [4.34, 9.6, 4.14], [9.69, 9.77, 2.86], [8.33, 0.51, 5.61], [5.81, 5.48, 5.59], [9.86, 7.46, 6.09], [4.95, 2.02, 6.01], [0.78, 3.83, 2.81], [5.75, 1.37, 8.55], [3.83, 4.82, 3.62], [10.56, 5.01, 7.53], [7.63, 0.31, 2.8], [0.62, 6.76, 4.13], [10.59, 3.08, 9.37], [1.28, 5.41, 9.46], [9.04, 6.51, 9.03], [2.29, 9.45, 6.06], [1.24, 9.02, 3.66], [4.29, 3.27, 9.73], [5.79, 10.28, 6.23], [1.9, 3.28, 7.54], [4.0, 9.77, 7.97], [8.65, 2.33, 3.37]], "Sc": [[3.66, 0.3, 6.29], [1.38, 1.76, 8.94], [4.35, 3.06, 7.67], [5.03, 5.33, 2.04], [7.74, 9.02, 2.43], [4.27, 2.86, 4.18], [2.79, 8.26, 7.75], [9.04, 1.86, 9.99], [10.28, 5.45, 5.37], [9.71, 10.69, 7.33], [6.79, 1.31, 6.69], [8.02, 5.97, 1.58], [8.79, 3.54, 7.26], [2.6, 6.44, 10.73], [1.34, 1.43, 2.14], [1.98, 5.36, 3.24], [6.42, 3.85, 10.2]], "Ta": [[5.8, 7.83, 10.72], [9.75, 3.59, 2.25], [1.93, 5.25, 7.47], [4.45, 0.28, 9.37], [5.17, 6.09, 7.39], [1.03, 2.54, 5.74], [7.22, 4.72, 4.73], [5.59, 8.69, 5.35], [9.3, 0.49, 4.03], [0.81, 8.5, 5.42], [3.54, 2.91, 0.7], [8.51, 7.37, 7.39], [6.94, 2.1, 2.24], [0.88, 9.54, 9.79], [0.2, 8.05, 2.39], [10.12, 4.95, 9.56], [4.31, 10.48, 2.36]]}}, "density": {"method": "The volume that VASP's r²SCAN+rVV10 gave after the learned potential's quench.", "known_error": "It was 4% from the measured density (root mean square) in 45 oxide glasses and dense films.", "g_per_cm3": 6.6}, "thermal_conductivity": {"method": "Calculated by the harmonic theory of Allen and Feldman, in r²SCAN+rVV10 without spin, by our plane-wave PAW DFT code. That relaxed the cell's atoms again at its volume, to 0.003 eV/Å, and found its force constants by perturbation theory, at 500 eV and Γ. They were interpolated to 4×4×4 wavevectors, with the long-ranged forces of the Born charges. A mode's diffusivity sums its couplings to the others by the heat flux, and we gave that sum's delta function a Gaussian's standard deviation of 1.2 meV, which is four spacings of the lower half of the modes. The modes have Bose–Einstein statistics, and the structure is frozen at every temperature. Anharmonicity, the long free paths of sound waves, any electrons' heat and a film's interfaces are left out.", "known_error": "It usually reads low, and it failed its check on films. For about 55 bulk oxide glasses at room temperature, it gave a median 0.8 of the measured value, and 0.65 to 1.1 for eight in ten. About a quarter of those were measured as diffusivities, which we multiplied by our own heat capacities. For 19 oxide and nitride films the median was 0.8 too, but that range was 0.5 to 1.6, and it predicted the changes between one laboratory's films no better than assuming none. In–Zn and In–Ga–Zn oxides read 0.45 to 0.75, and no oxide of Hf or Zr could be checked. Other temperatures are nearly unchecked, and the cold values can be much lower still, as Si₃N₄'s was at 100 K.", "at_300_k_w_per_m_k": 0.923, "along_x_y_and_z_at_300_k_w_per_m_k": [0.95, 0.909, 0.911], "by_temperature_w_per_m_k": {"100 K": 0.414, "150 K": 0.608, "200 K": 0.751, "250 K": 0.852, "300 K": 0.923, "400 K": 1.01, "500 K": 1.06, "600 K": 1.09}}, "dielectric_response": {"method": "Perturbation theory in r²SCAN+rVV10 by our DFT code, on a shifted 2×2×2 mesh, with the ions' part from the harmonic modes at Γ. One soft mode can dominate that part in a cell.", "known_error": "These weren't themselves checked against measurements. In 356 oxide cells both constants were a median 2% above those of a method in VASP, whose static constant erred by about 25% against measured oxides. That one was 1.6 to 1.8 times too high for five of nine films with much La or Zr, and only 0.4 to 0.6 of the four highest measured constants, those of Nb₂O₅, SrTa₂O₆, LaLuO₃ and a bismuth borate.", "electronic_dielectric_constant": 4.55, "static_dielectric_constant": 20.6, "mean_born_charges_e": {"O": -2.48, "Sc": 3.93, "Ta": 6.0}}, "run_times": ["r²SCAN+rVV10 relaxation, perturbation theory with a field and Allen–Feldman sums in our DFT code (102 atoms): 379 s on 16 vCPUs (AMD EPYC)."]}